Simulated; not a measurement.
{"formula": "CsLiFe2Cl6", "space_group": "P1", "property": "Bader charges", "method": {"name": "r²SCAN+U+rVV10 (U = 2.5 eV on Fe), with Bader's analysis of the density", "program": "our DFT code", "known_error": "In our tests on over 100 crystals, our DFT code's and VASP's mean charges of an element differed by 0.01 e in the median, and by about 0.3 e at most, in perchlorates, where our DFT code's match a calculation with all the electrons."}, "notes": ["Sites are numbered by element in the order of the structure's list, and are given only where an element's atoms differ by 0.05 e or more.", "A Bader charge is not an oxidation state: in a salt it's usually smaller, and in an alloy it also counts how the atoms share the space.", "Our own script averages the atoms' charges, and gives any maximum of the density on a bond between two like atoms of a non-metal or metalloid to those atoms.", "The remaining notes are on the crystal's structure and ground state.", "In our tests on five chlorides and bromides, the gap in r²SCAN with a U was up to 1.5 eV too narrow.", "r²SCAN+U+rVV10 can choose the wrong magnetic order, or give one to a crystal that really has none."], "caution": "The crystal's structure or ground state is in some doubt; see the notes after the results.", "values": {"mean_charges_e": {"Cs": 0.88, "Li": 0.9, "Fe": 1.31, "Cl": -0.73}, "charges_of_unlike_sites_e": {"Cl1": -0.69, "Cl2": -0.75, "Cl3": -0.76, "Cl4": -0.76, "Cl5": -0.75, "Cl6": -0.69}, "mean_basin_volumes_Å3": {"Cs": 37.8, "Li": 3.7, "Fe": 13.6, "Cl": 33.8}}, "structure": {"cell": {"a": 6.406, "b": 6.976, "c": 7.527, "alpha": 58.57, "beta": 78.64, "gamma": 87.32}, "sites": [["Cs", "1a", 0, 0, 0], ["Li", "1a", 0.3971, 0.5361, 0.6459], ["Fe", "1a", 0.2532, 0.3978, 0.2737], ["Fe", "1a", 0.689, 0.1261, 0.4918], ["Cl", "1a", 0.0528, 0.0475, 0.4868], ["Cl", "1a", 0.1128, 0.5416, 0.4809], ["Cl", "1a", 0.1831, 0.5251, 0.9444], ["Cl", "1a", 0.543, 0.1678, 0.7737], ["Cl", "1a", 0.5801, 0.8827, 0.406], ["Cl", "1a", 0.6254, 0.4767, 0.2009]], "relaxed_in": "r²SCAN+U+rVV10 (U = 2.5 eV on Fe)", "starting_structure": "a calculated one from the Alexandria database"}, "ground_state": {"method": "r²SCAN+U+rVV10", "program": "our DFT code", "energy_above_hull_meV_per_atom": 92, "magnetic_order": "antiferromagnetic"}, "notes_on_the_results": {"notes": ["The basins leave out 3% of the cell, where the density is under 0.001 electrons per bohr³.", "The remaining notes are on the crystal's structure and ground state.", "The crystal's relaxation moved far from the starting structure."]}, "run_times": {"this_property": ["Our DFT code, r²SCAN+U+rVV10 single point with Bader charges (20 atoms, 80 k-points, spin-polarised): 3.4 min on 16 vCPUs (Intel Xeon)."]}}